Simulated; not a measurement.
{"formula": "LiCuRuF6", "space_group": "Pc", "property": "refractive index and optical absorption", "method": {"name": "r²SCAN by independent particles, moved to HSE06's gap, without excitons, local fields, phonons or spin–orbit coupling", "program": "dft", "known_error": "We have no test on magnets, and in our tests on 54 other crystals with direct gaps over 1.2 eV, it missed the refractive index measured below the gap by 3% on average."}, "notes": ["The onsets share the error of HSE06's gap. In our tests on 44 magnetic insulators of 3d metals, HSE06 missed the measured gap, mostly an edge of absorption, by 0.7 eV on average, and was usually too wide.", "The remaining notes are on the crystal's structure and ground state.", "r²SCAN can choose the wrong magnetic order, or give one to a crystal that really has none."], "caution": "Some of these results are doubtful; see the notes after them.", "structure": {"cell": {"a": 4.644, "b": 4.602, "c": 10.365, "beta": 114.15}, "sites": [["Li", "2a", 0, 0.2353, 0], ["Cu", "2a", 0.3278, 0.2509, 0.3315], ["Ru", "2a", 0.6641, 0.2637, 0.6672], ["F", "2a", 0.0188, 0.4571, 0.833], ["F", "2a", 0.3181, 0.0658, 0.5015], ["F", "2a", 0.3501, 0.4482, 0.1684], ["F", "2a", 0.6332, 0.043, 0.8277], ["F", "2a", 0.7044, 0.48, 0.5139], ["F", "2a", 0.9627, 0.0202, 0.1573]], "relaxed_in": "r²SCAN", "starting_structure": "a calculated one from the Alexandria database"}, "values": {"refractive_index_at_long_wavelengths": 2.02, "electronic_permittivity": 4.1, "refractive_index_at_589_nm": 2.93, "refractive_index_at_589_nm_by_polarisation": {"at 51° from a": 2.31, "along b": 3.16, "at 27° from c": 3.24}, "birefringence_at_long_wavelengths": 0.286, "birefringence_at_589_nm": 0.939, "abbe_number": null, "onset_of_direct_absorption_at_1_per_μm_eV": 2.17, "onset_above_band_gap_eV": 0.0, "onset_of_direct_absorption_at_10_per_μm_eV": 2.22, "direct_absorption_at_589_nm_per_μm": 0, "efficiency_of_an_ideal_solar_cell_0.5_μm_thick_by_direct_absorption_percent": 18.9}, "ground_state": {"method": "r²SCAN", "program": "dft", "energy_above_hull_meV_per_atom": 14, "magnetic_order": "ferromagnetic", "kind_of_order_is_decided_in_this_method": false}, "notes_on_the_results": {"notes": ["Every transition is moved up by 1.90 eV, which makes the least direct gap 2.17 eV, as in HSE06. That is also its band gap.", "The transition across r²SCAN's least direct gap, at Γ, is weak: its Kane energy 2|p|²/m is 0.02 eV, as a mean over polarisations. No transition at that point up to 3.0 eV higher has a mean Kane energy of 1 eV. But absorption is strong just above that gap, so the transition across the least direct gap doesn't describe the edge.", "The polarisations' onsets lie close together: their spread, from where one reaches 1 per μm to where all do, is 0.07 eV.", "Up to 9 eV, the mean ε₂, smoothed by 0.1 eV, has peaks of 9.5 at 2.4 eV, 0.63 at 5.1 eV, 0.51 at 5.7 eV and 1.5 at 6.8 eV.", "The mean index doesn't rise from 656 nm to 486, where it is 2.49 and 1.93, so it has no Abbe number.", "Sunlight (AM1.5G) offers 11.1 mA/cm² above the band gap of 2.17 eV, of which a film 500 nm thick on a mirror, with no reflection at its front, absorbs 11.0. With only the radiative loss of a perfect absorber with that gap, a film's efficiency would be 18.9%. That is as uncertain as the absorption near the edge.", "The shift exceeds the gap that it corrects, so the strength of the absorption near the edge is uncertain. Where that absorption is strong, the index is uncertain too, even at long wavelengths. In a magnet one shift for all transitions is crude, and those within an ion's own shell, which colour many such crystals, are missing.", "The remaining notes are on the crystal's structure and ground state.", "The crystal's relaxation began in space group P4_2nm with 18 atoms in the primitive cell, and didn't keep that symmetry.", "The magnetic order is undecided, since an order that lay near or below parallel spins in rougher runs has no final run on this structure.", "Without a U, the gap in r²SCAN of a compound with moments on an open d shell can be several times too narrow.", "The ground state leaves out spin–orbit coupling, which is strong on Ru, and can change or remove the moments, and with them the order and any gap."]}, "run_times": {"this_property": ["HSE06 single point with band energies (18 atoms, 50 k-points, bands at 9 k-points, spin-polarised): 89 s on 16 vCPUs (Intel Xeon).", "r²SCAN single point with independent-particle optics (18 atoms, 180 k-points, 90-point k-mesh for the optics, 140 bands, k·p interpolation between the k-points, spin-polarised): 58 s on 16 vCPUs (Intel Xeon).", "r²SCAN single point with independent-particle optics (18 atoms, 180 k-points, 1 k-point for the optics, 31 empty bands, spin-polarised): 43 s on 16 vCPUs (AMD EPYC).", "Together these used 51 vCPU-minutes."]}}